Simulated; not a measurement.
{"formula": "Mn2Ni4Zn3", "space_group": "P-3m1", "property": "optical response and colour of a metal", "method": {"name": "r²SCAN", "program": "dft", "known_error": "In our tests on 21 metals, its reflectance near 633 nm missed the measured one by 4 percentage points in the median, but by 19 to 28 in copper, TiN and AuAl₂, and in an earlier test by 38 in VN."}, "notes": ["The spectrum is that of independent particles, without local fields or spin–orbit coupling. The free electrons' damping isn't calculated, but taken as 0.1 eV. The transitions between bands are smeared by 0.1 eV, and their lifetimes, which would smooth peaks and dips, are left out.", "A reflectance is a flat surface's at normal incidence, and the colour is that of its mirror reflection in daylight. They and ε are means over polarisations. The film is free-standing and has that mean ε, and the sunlight is AM1.5G. The sphere is far smaller than the wavelength, and a value for a range is a mean over photon energy. The dip is the lowest clear local minimum from 390 to 750 nm, and its place is only rough.", "These are the figures of the magnetic order that is given, and can change much with that order. The plasma energy and colour can be far off if the moments are false.", "The lowest plasmon is taken as the first energy at which ε₁ rises through zero with an ε₂ under 2, or under 5 if that zero is sharp. The strongest peak of energy loss can lie far higher. Over 8 eV ε₁ often grazes zero, so the plasmon can be many eV wide, and another zero could have counted. Its energy hasn't been tested against measurement.", "The remaining notes are on the crystal's structure and ground state.", "r²SCAN can give a metal moments that are too large, or that the real one lacks, and can choose the wrong order."], "caution": "The crystal's structure or ground state is in some doubt; see the notes after the results.", "structure": {"cell": {"a": 4.066, "c": 7.568}, "sites": [["Mn", "2d", "1/3", "2/3", 0.2182], ["Ni", "2c", 0, 0, 0.3306], ["Ni", "2d", "1/3", "2/3", 0.891], ["Zn", "1a", 0, 0, 0], ["Zn", "2d", "1/3", "2/3", 0.5662]], "relaxed_in": "r²SCAN", "starting_structure": "a calculated one from the Alexandria database"}, "values": {"unscreened_plasma_energy_of_free_electrons_eV": 5.89, "least_unscreened_plasma_energy_over_polarisations_eV": 5.61, "polarisation_of_plasmon_and_onset": "none, as they are those of the mean ε", "lowest_plasmon_eV": 14.45, "interband_onset_eV": null, "reflectance_percent": {"450 nm": 46, "550 nm": 51, "633 nm": 55, "650 nm": 54}, "permittivity_at_633_nm": {"ε1": -3.0, "ε2": 17}, "dip_in_reflectance": {"wavelength_nm": 420, "reflectance_percent": 45}, "interband_ε2": {"0.5 eV": 35, "0.75 eV": 23, "1 eV": 17, "1.25 eV": 15, "1.5 eV": 16, "2 eV": 16, "3 eV": 13, "5 eV": 5.9}, "plasmonic_quality_−ε1/ε2_at_633_nm": 0.18, "colour_CIELAB": {"L*": 77, "a*": 1, "b*": 5, "C*": 5}, "sunlight_absorbed_by_an_opaque_piece_percent": 39, "daylight_through_a_10_nm_film_percent": 29, "width_of_hyperbolic_range_eV": 0.0, "absorption_of_a_small_sphere_in_water_um2_per_um3": {"400 to 700 nm": 18, "700 to 1350 nm": 6.9}, "mean_interband_ε2_from_800_to_2500_nm": 20}, "ground_state": {"method": "r²SCAN", "program": "dft", "energy_above_hull_meV_per_atom": 31, "magnetic_order": "ferromagnetic"}, "notes_on_the_results": {"notes": ["The free electrons' plasma energy is 5.89 eV (6.0 across c and 5.6 along c). The mean ε₁ first rises through zero at 2.76 eV, but with an ε₂ of 13 that is too damped to count as a plasmon. The lowest zero that is sharp, or has little loss, is the plasmon at 14.45 eV.", "The mean ε₂ of the transitions between bands is already over 1 at 0.3 eV, the lowest energy that is looked at, so no onset is given. A clear window, in which it stays under 1 just above the plasmon, is looked for only where the plasmon lies under 5 eV.", "The absorption of a small sphere of it in water has no strong, clear peak between 0.5 and 5 eV, but rises to 85 μm² per μm³ by 5 eV. The sphere's plasmon needs ε₁ near −3.5 and a small ε₂.", "From 2.19 eV to 2.79 eV, ε₁ is negative for one polarisation and positive for another, and that is the widest of several such stretches. But to count as hyperbolic it has to be larger in size than ε₂ in both, and no such range is 0.05 eV wide. Within that stretch it comes nearest at 2.48 eV, where ε is −2.7 + 13i across c and 1.5 + 14i along c.", "The remaining notes are on the crystal's structure and ground state.", "The crystal's relaxation moved far from the starting structure.", "The crystal's relaxation began in space group C2/m with 9 atoms in the primitive cell, and ended within 0.03 Å of the higher symmetry of space group P-3m1."]}, "run_times": {"this_property": ["r²SCAN single point with independent-particle optics (9 atoms, 864 k-points, 142 bands, k·p interpolation between the k-points, spin-polarised): 4.2 min on 16 vCPUs (AMD EPYC)."]}}